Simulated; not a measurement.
{"formula": "Ta2FeSi2", "space_group": "C2/m", "property": "band gap", "method": {"name": "HSE06, without phonons or spin–orbit coupling", "program": "dft", "known_error": "In our tests HSE06 closed several narrow gaps, of up to 0.3 eV, and an optical one of 0.75 eV. A zero can also be false where the real crystal has a lower symmetry."}, "notes": ["The remaining notes are on the crystal's structure and ground state.", "r²SCAN puts the magnetic metals Cr, Fe and Co too low in energy beside many of their compounds, so one that has been made can seem unstable, most of all where that element is among its competing phases."], "caution": "Some of these results are doubtful; see the notes after them.", "values": {"band_gap_eV": 0.0, "sizes_of_the_largest_moments_within_atomic_spheres_μB": {"Fe": 1.73}}, "structure": {"cell": {"a": 9.536, "b": 3.73, "c": 9.004, "beta": 118.88}, "sites": [["Ta", "4i", 0.0084, 0, 0.1768], ["Ta", "4i", 0.1899, 0, 0.6003], ["Fe", "4i", 0.2788, 0, 0.1259], ["Si", "4i", 0.3565, 0, 0.9273], ["Si", "4i", 0.4848, 0, 0.6225]], "relaxed_in": "r²SCAN", "starting_structure": "a calculated one from the Alexandria database"}, "ground_state": {"method": "r²SCAN", "program": "dft", "energy_above_hull_meV_per_atom": 56, "band_gap_eV": 0.0, "band_gap_with_spin_orbit_eV": 0.0, "magnetic_order": "antiferromagnetic"}, "notes_on_the_results": {"notes": ["The moments change markedly in HSE06: one on Fe is 1.73 μB, against 0.77 μB in r²SCAN.", "In a metal a hybrid usually overstates the moments of d electrons, so the larger moment needn't be the right one.", "The remaining notes are on the crystal's structure and ground state.", "DFT often gives a metal weak moments that the real one lacks, so this one's may not be real."]}, "run_times": {"this_property": ["HSE06 single point with band energies (20 atoms, 63 k-points, bands at 15 k-points, spin-polarised): 36 min on 16 vCPUs (AMD EPYC).", "HSE06 single point (20 atoms, 63 k-points, spin-polarised): 5.6 min on 16 vCPUs (AMD EPYC).", "Together these used 11 vCPU-hours."]}}